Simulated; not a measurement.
{"formula": "Li2CeS3", "space_group": "C2/c", "property": "relaxed structure and formation energy", "method": {"name": "r²SCAN", "program": "dft", "known_error": "On compounds other than oxides and halides in our tests, it missed measured formation enthalpies by 0.06 eV per atom and volumes by 1.6% on average. Its competing phases and elements may have used any of our builds. Put on one zero, their energies agreed within 0.13 meV per atom in nine of ten, but about one magnetic run in fifty ended in another state."}, "notes": ["A learned potential took the relaxation's first steps, and DFT finished it. No distortion of lower symmetry was looked for, except any that an order of spins or orbitals brings, so the crystal may be unstable against one.", "The hull is built from a list of measured and predicted phases of these elements, in the same method. Most of those were relaxed by a learned potential and then loosely by DFT, which in a few left the potential's cell as it was.", "A label such as Li1 counts that element's sites, in the structure's order.", "The formation energy is relative to bcc Li, fcc Ce and orthorhombic S₈.", "r²SCAN leaves the 4f electron of trivalent Ce at the Fermi level, which can make an insulator a metal. A partly filled 4f shell has several states in r²SCAN, and a calculation can end in one that is up to 0.1 eV per atom above the lowest.", "The gap in r²SCAN is typically 20 to 30% too narrow, by our tests."], "caution": "Some of these results are doubtful; see the notes after them.", "structure": {"cell": {"a": 6.559, "b": 11.591, "c": 6.784, "beta": 109.57}, "sites": [["Li", "4e", 0, 0.2437, 0.25], ["Li", "4e", 0, 0.5819, 0.25], ["Ce", "4e", 0, 0.9122, 0.25], ["S", "4c", 0.25, 0.25, 0], ["S", "8f", 0.2459, 0.08, 0.5012]], "relaxed_in": "r²SCAN", "before_relaxation": {"source": "a calculated one from the Alexandria database", "space_group": "C2/c", "cell": {"a": 6.555, "b": 11.596, "c": 6.799, "beta": 109.66}, "sites": [["Li", "4e", 0, 0.244, 0.25], ["Li", "4e", 0, 0.582, 0.25], ["Ce", "4e", 0, 0.9127, 0.25], ["S", "4c", 0.25, 0.25, 0], ["S", "8f", 0.2465, 0.0804, 0.5012]]}}, "values": {"formation_energy_eV_per_atom": -1.774, "energy_above_hull_meV_per_atom": 14, "cohesive_energy_eV_per_atom": 4.44, "band_gap_eV": 1.24, "gap_is_direct": true, "least_direct_gap_eV": 1.24, "density_g_per_cm3": 3.42, "volume_Å3_per_atom": 20.25, "magnetic_order": "none", "dimensions_of_bonding": 3, "is_polar": false, "nearest_neighbours_Å": {"Ce–S": 2.69, "Li–S": 2.69}, "neighbours": {"Li1": "6 S (2 at 2.69, 2 at 2.73 and 2 at 2.81 Å) [LiS₆ octahedron, angles 87 to 93°]", "Li2": "6 S (2 at 2.70, 2 at 2.74 and 2 at 2.75 Å) [LiS₆ octahedron]", "Ce": "6 S (2 at 2.69, 2 at 2.70 and 2 at 2.73 Å) [CeS₆ octahedron, angles 86 to 93°]", "S1": "2 Ce at 2.69 Å and 4 Li (2 at 2.73 and 2 at 2.74 Å)", "S2": "4 Li at 2.69 to 2.81 Å and 2 Ce at 2.70 and 2.73 Å"}, "shortest_distances_of_other_pairs_Å": {"Li–Li": 3.78, "Li–Ce": 3.82, "Ce–Ce": 3.96}, "lowest_mixture_of_other_formulas": [{"formula": "Li2S", "space_group": "Fm-3m", "share_of_atoms": 0.5, "formation_energy_eV_per_atom": -1.511, "structure_is_from": "the Materials Project"}, {"formula": "Ce3S5", "space_group": "Pnma", "share_of_atoms": 0.333, "formation_energy_eV_per_atom": -2.314, "structure_is_by_analogy": true}, {"formula": "CeS3", "space_group": "P2_1/m", "share_of_atoms": 0.167, "formation_energy_eV_per_atom": -1.567, "structure_is_by_analogy": true}], "energy_above_that_mixture_meV_per_atom": 14}, "notes_on_the_results": {"notes": ["Through its 6 S, each Li shares edges with 7 Li and 5 Ce, and corners with 4 Li (Li–S–Li 179 to 180°) and 2 Ce. Through its 6 S, Ce shares edges with 10 Li and 2 Ce, and corners with 4 Li and 2 Ce (Ce–S–Ce 180°).", "Another structure of this formula, one built by analogy with a form of Li₂US₃, in space group C2/m, lies 5 meV per atom above the crystal, which counts as a tie, and has nearly the same volume.", "The relaxed crystal is itself among the listed phases, one from Alexandria.", "No moments survive from a start with parallel spins.", "The band gap is direct, at the zone-boundary point k = (0, 1, 0). The conduction bands are as low at a point near k = (0.33, 1, 0.06), to within 0.01 eV. Here k is in the reciprocal axes of the conventional cell.", "Its Ce comes out tetravalent, with no moment, which is doubtful in a compound without N, O, F or Cl: in our tests Ce was trivalent in all 30 such compounds that had a gap and a measured structure, though most of their formulas ask for that. So the real crystal, if it exists, may have moments on Ce, and then a narrower gap or none, whatever the method's usual error."]}, "run_times": {"relaxation_and_ground_state": ["The learned potential PET-MAD, first guess at the structure, which DFT may not use (12 atoms): 23 s on 4 vCPUs (Intel Xeon).", "r²SCAN single point, 2 runs (12 atoms): 16 s (180 k-points) and 18 s (36 k-points, spin-polarised) on 4 vCPUs (Intel Xeon).", "r²SCAN relaxation (12 atoms, 36 k-points, 5 steps): 20 s on 4 vCPUs (Intel Xeon).", "r²SCAN single point with band energies (12 atoms, 36 k-points, bands at 98 k-points): 4 s on 16 vCPUs (AMD EPYC).", "r²SCAN single point with band energies (12 atoms, 36 k-points, bands at 24 k-points): 18 s on 4 vCPUs (Intel Xeon).", "Together these used 7.4 vCPU-minutes."]}}